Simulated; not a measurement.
{"formula": "Fe2Pt9Ag", "space_group": "P4/mmm", "property": "relaxed structure and formation energy", "method": {"name": "r²SCAN", "program": "our DFT code", "known_error": "On magnetic metals in our tests, it missed measured formation enthalpies by 0.08 eV per atom and volumes by 2% on average. Its competing phases and elements may have used any of our builds. Put on one zero, their energies agreed within 0.13 meV per atom in nine of ten, but about one magnetic run in fifty ended in another state."}, "notes": ["A learned potential took the relaxation's first steps, and DFT finished it. No distortion of lower symmetry was looked for, except any that an order of spins or orbitals brings, so the crystal may be unstable against one.", "The values with spin–orbit coupling rest on a further run, with no atom moved and the spins started along c. All the others leave it out. In our tests on six compounds, our DFT code and VASP differed by 0.01 eV per atom on average in the coupling's effect on the formation energy.", "The hull is built from a list of measured and predicted phases of these elements, in the same method. Most of those were relaxed by a learned potential and then loosely by DFT, which in a few left the potential's cell as it was.", "In our tests the cohesive energies of 22 transition metals missed by 0.4 eV per atom on average, and a compound carries its elements' errors in proportion.", "The states at the Fermi level are averaged over about 0.1 eV.", "A label such as Pt1 counts that element's sites, in the structure's order.", "The formation energy is relative to ferromagnetic bcc Fe, fcc Pt and fcc Ag.", "Our list of phases has no other structure of this formula, so none was compared.", "r²SCAN puts the magnetic metals Cr, Fe and Co too low in energy beside many of their compounds, so one that has been made can seem unstable, most of all where that element is among its competing phases. In our tests, the formation energies of CoSb, Co₂P, Zr₂Co, HfCo₂, FeGe, FeSi and Cr₃Si lay about 0.1 to 0.2 eV per atom above measured ones, but those of Pt's alloys with Cr or Fe (CrPt₃, FePt, FePt₃ and Fe₃Pt) lay about as far below.", "r²SCAN can give a metal moments that are too large, or that the real one lacks, and can choose the wrong order."], "structure": {"cell": {"a": 3.918, "c": 11.723}, "sites": [["Fe", "2g", 0, 0, 0.3314], ["Pt", "1c", 0.5, 0.5, 0], ["Pt", "2e", 0, 0.5, 0.5], ["Pt", "2h", 0.5, 0.5, 0.3375], ["Pt", "4i", 0, 0.5, 0.1756], ["Ag", "1a", 0, 0, 0]], "relaxed_in": "r²SCAN", "before_relaxation": {"source": "a calculated one from the Alexandria database", "space_group": "P4/mmm", "cell": {"a": 3.951, "c": 11.802}, "sites": [["Fe", "2g", 0, 0, 0.3317], ["Pt", "1c", 0.5, 0.5, 0], ["Pt", "2e", 0, 0.5, 0.5], ["Pt", "2h", 0.5, 0.5, 0.3376], ["Pt", "4i", 0, 0.5, 0.1759], ["Ag", "1a", 0, 0, 0]]}}, "values": {"formation_energy_eV_per_atom": -0.206, "energy_above_hull_meV_per_atom": 20, "cohesive_energy_eV_per_atom": 5.48, "band_gap_eV": 0.0, "states_at_fermi_level_per_eV_per_atom": 0.71, "unenhanced_sommerfeld_coefficient_mJ_per_K2_per_mol_of_atoms": 1.68, "density_g_per_cm3": 18.22, "volume_Å3_per_atom": 15.0, "magnetic_order": "ferromagnetic", "kind_of_order_is_decided_in_this_method": true, "net_moment_μB_per_formula_unit": 9.69, "formation_energy_with_spin_orbit_eV_per_atom": -0.186, "band_gap_with_spin_orbit_eV": 0.0, "states_at_fermi_level_with_spin_orbit_per_eV_per_atom": 0.73, "dimensions_of_bonding": 3, "is_polar": false, "nearest_neighbours_Å": {"Fe–Pt": 2.68, "Pt–Pt": 2.73, "Pt–Ag": 2.77}, "neighbours": {"Fe": "12 Pt (4 at 2.68, 4 at 2.77 and 4 at 2.78 Å) [cuboctahedron]", "Pt1": "4 Ag at 2.77 Å and 8 Pt at 2.84 Å [cuboctahedron]", "Pt2": "8 Pt (4 at 2.73 and 4 at 2.77 Å) and 4 Fe at 2.78 Å [cuboctahedron]", "Pt3": "8 Pt at 2.73 Å and 4 Fe at 2.77 Å [cuboctahedron]", "Pt4": "2 Fe at 2.68 Å, 8 Pt (2 at 2.73, 4 at 2.77 and 2 at 2.84 Å) and 2 Ag at 2.84 Å [cuboctahedron]", "Ag": "12 Pt (4 at 2.77 and 8 at 2.84 Å) [cuboctahedron]"}, "shortest_distances_of_other_pairs_Å": {"Fe–Ag": 3.88, "Fe–Fe": 3.92, "Ag–Ag": 3.92}, "lowest_mixture_of_other_formulas": [{"formula": "FePt5", "space_group": "Cmmm", "share_of_atoms": 0.5, "formation_energy_eV_per_atom": -0.225, "structure_is_from": "OQMD"}, {"formula": "FePt3", "space_group": "Pm-3m", "share_of_atoms": 0.333, "formation_energy_eV_per_atom": -0.297, "structure_is_from": "the Materials Project"}, {"formula": "PtAg", "space_group": "R-3m", "share_of_atoms": 0.167, "formation_energy_eV_per_atom": -0.082, "structure_is_from": "the Materials Project"}], "energy_above_that_mixture_meV_per_atom": 20}, "run_times": {"relaxation_and_ground_state": ["The learned potential PET-OMat, first guess at the structure, which DFT may not use (12 atoms): 10 s on 4 vCPUs (AMD EPYC).", "Our DFT code, r²SCAN single point, 5 runs (12 atoms): from 9 s (50 k-points, spin-polarised) to 34 s (256 k-points, spin-polarised, light settings) on 4 vCPUs (AMD EPYC), summing to 1.9 min.", "Our DFT code, r²SCAN single point, 14 runs (spin-polarised): from 11 s (12 atoms, 486 k-points) to 2.6 min (48 atoms, 64 k-points, light settings) on 16 vCPUs, summing to 7.8 min.", "Our DFT code, r²SCAN relaxation, 4 runs (spin-polarised): from 14 s (12 atoms, 196 k-points, 5 steps) to 30 s (12 atoms, 486 k-points, 4 steps) on 16 vCPUs (AMD EPYC), summing to 97 s.", "Our DFT code, r²SCAN single point with band energies (12 atoms, 648 k-points, bands at 126 k-points, spin-polarised): 33 s on 16 vCPUs (AMD EPYC).", "Our DFT code, r²SCAN single point with density of states (12 atoms, 128 k-points, 1,024-point k-mesh for the density of states, spin-polarised): 15 s on 16 vCPUs (AMD EPYC).", "Our DFT code, r²SCAN+SOC single point with density of states (12 atoms, 128 k-points, 1,024-point k-mesh for the density of states): 43 s on 16 vCPUs (AMD EPYC).", "Together these used 3.1 vCPU-hours."]}}